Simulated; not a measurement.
{"formula": "CeGdSi2I2", "space_group": "P3m1", "property": "relaxed structure and formation energy", "method": {"name": "r²SCAN+rVV10", "program": "dft", "known_error": "On layered crystals in our tests, it missed measured formation enthalpies by 0.08 eV per atom and volumes by 1.9% on average. Its competing phases and elements may have used any of our builds. Put on one zero, their energies agreed within 0.13 meV per atom in nine of ten, but about one magnetic run in fifty ended in another state."}, "notes": ["A learned potential took the relaxation's first steps, and DFT finished it. No distortion of lower symmetry was looked for, except any that an order of spins or orbitals brings, so the crystal may be unstable against one.", "The values with spin–orbit coupling rest on a further run, with no atom moved and the spins started along c. All the others leave it out.", "The hull is built from a list of measured and predicted phases of these elements, in the same method. Most of those were relaxed by a learned potential and then loosely by DFT, which in a few left the potential's cell as it was.", "The states at the Fermi level are averaged over about 0.1 eV.", "A label such as Si1 counts that element's sites, in the structure's order.", "Our list of phases has no other structure of this formula, so none was compared.", "r²SCAN leaves the 4f electron of trivalent Ce at the Fermi level, which can make an insulator a metal. A partly filled 4f shell has several states in r²SCAN, and a calculation can end in one that is up to 0.1 eV per atom above the lowest.", "Without a U, r²SCAN+rVV10 can turn an insulating oxide or halide with moments into a metal.", "r²SCAN+rVV10 can give a metal moments that are too large, or that the real one lacks, and can choose the wrong order.", "The moment on Ce is the spin alone, without the orbital moment, which opposes the spin and is usually larger."], "caution": "Some of these results are doubtful; see the notes after them.", "values": {"formation_energy_eV_per_atom": -1.173, "energy_above_hull_meV_per_atom": 3, "cohesive_energy_eV_per_atom": 4.7, "band_gap_eV": 0.0, "states_at_fermi_level_per_eV_per_atom": 0.38, "unenhanced_sommerfeld_coefficient_mJ_per_K2_per_mol_of_atoms": 0.91, "density_g_per_cm3": 5.88, "volume_Å3_per_atom": 28.56, "magnetic_order": "antiferromagnetic", "kind_of_order_is_decided_in_this_method": true, "net_moment_μB_per_formula_unit": 0.0, "formation_energy_with_spin_orbit_eV_per_atom": -1.165, "band_gap_with_spin_orbit_eV": 0.0, "states_at_fermi_level_with_spin_orbit_per_eV_per_atom": 0.39, "dimensions_of_bonding": 2, "is_polar": true, "nearest_neighbours_Å": {"Si–Si": 2.39, "Gd–Si": 3.01, "Ce–Si": 3.06, "Gd–I": 3.15, "Ce–I": 3.23}, "neighbours": {"Ce": "6 Si (3 at 3.06 and 3 at 3.17 Å) and 3 I at 3.23 Å", "Gd": "6 Si (3 at 3.01 and 3 at 3.11 Å) and 3 I at 3.15 Å", "Si1": "3 Si at 2.39 Å, 3 Ce at 3.06 Å and 3 Gd at 3.11 Å", "Si2": "3 Si at 2.39 Å, 3 Gd at 3.01 Å and 3 Ce at 3.17 Å", "I1": "3 Gd at 3.15 Å [IGd₃ trigonal pyramid]", "I2": "3 Ce at 3.23 Å [ICe₃ trigonal pyramid]"}, "shortest_distances_of_other_pairs_Å": {"Ce–Gd": 3.91}, "lowest_mixture_of_other_formulas": [{"formula": "CeSiI", "space_group": "P-3m1", "share_of_atoms": 0.5, "formation_energy_eV_per_atom": -1.188, "structure_is_from": "the Materials Project"}, {"formula": "GdSiI", "space_group": "P-3m1", "share_of_atoms": 0.5, "formation_energy_eV_per_atom": -1.164, "structure_is_by_analogy": true}], "energy_above_that_mixture_meV_per_atom": 3}, "structure": {"cell": {"a": 4.134, "c": 11.581}, "sites": [["Ce", "1a", 0, 0, 0], ["Gd", "1a", 0, 0, 0.338], ["Si", "1b", "1/3", "2/3", 0.166], ["Si", "1c", "2/3", "1/3", 0.1801], ["I", "1b", "1/3", "2/3", 0.5157], ["I", "1c", "2/3", "1/3", 0.8124]], "relaxed_in": "r²SCAN+rVV10", "before_relaxation": {"source": "a calculated one from the Open Quantum Materials Database", "space_group": "P3m1", "cell": {"a": 4.185, "c": 12.53}, "sites": [["Ce", "1a", 0, 0, 0], ["Gd", "1a", 0, 0, 0.315], ["Si", "1b", "1/3", "2/3", 0.1581], ["Si", "1c", "2/3", "1/3", 0.1695], ["I", "1b", "1/3", "2/3", 0.4786], ["I", "1c", "2/3", "1/3", 0.8247]]}}, "notes_on_the_results": {"notes": ["The crystal's relaxation moved far from the starting structure.", "Through its 3 I, Ce shares corners with 6 Ce (Ce–I–Ce 80°). Through its 3 I, Gd shares corners with 6 Gd (Gd–I–Gd 82°). That count leaves out Si.", "The strongest bonds, judged by their lengths, form layers, and the shortest contact between those is I–I at 4.18 Å.", "The formation energy is relative to fcc Ce, ferromagnetic hcp Gd, diamond Si and solid I₂."]}, "run_times": {"relaxation_and_ground_state": ["The learned potential PET-OMat, first guess at the structure, which DFT may not use (6 atoms): 11 s on 4 vCPUs (AMD EPYC).", "r²SCAN+rVV10 single point, 8 runs (6 atoms, spin-polarised): from 64 s (72 k-points) to 5.1 min (225 k-points, light settings) on 4 vCPUs (Intel Xeon), summing to 23 min.", "r²SCAN+rVV10 single point, 11 runs (spin-polarised, light settings): from 46 s (12 atoms, 144 k-points) to 15 min (24 atoms, 72 k-points) on 16 vCPUs, summing to 43 min.", "r²SCAN+rVV10 relaxation, 6 runs (spin-polarised): from 2.0 min (6 atoms, 225 k-points, 11 steps) to 44 min (24 atoms, 60 k-points, 9 steps) on 16 vCPUs, summing to 65 min.", "r²SCAN+rVV10 relaxation, 2 runs (24 atoms, 144 k-points, spin-polarised): 69 min (5 steps) and 95 min (6 steps) on 32 vCPUs (Intel Xeon).", "r²SCAN+rVV10 single point (12 atoms, 150 k-points, spin-polarised, light settings): 13 s on 16 vCPUs (AMD EPYC).", "r²SCAN+rVV10 relaxation, with its SCF unconverged, 2 runs (24 atoms, 144 k-points, spin-polarised): 21 min to 1.7 h each on 16 vCPUs (Intel Xeon).", "r²SCAN+rVV10 single point with band energies, with its SCF unconverged (24 atoms, 144 k-points, bands at 123 k-points, spin-polarised): 7.0 min on 16 vCPUs (AMD EPYC).", "r²SCAN+rVV10 single point with band energies (24 atoms, 144 k-points, bands at 123 k-points, spin-polarised): 27 min on 16 vCPUs (Intel Xeon).", "r²SCAN+rVV10 single point with density of states (24 atoms, 36 k-points, 288-point k-mesh for the density of states, spin-polarised): 3.2 min on 16 vCPUs (AMD EPYC).", "r²SCAN+rVV10+SOC single point with density of states (24 atoms, 36 k-points, 288-point k-mesh for the density of states): 88 min on 16 vCPUs (Intel Xeon).", "Together these used 185 vCPU-hours."]}}